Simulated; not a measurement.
{"formula": "InSe", "space_group": "R3m", "property": "relaxed structure and ground state", "method": {"name": "vdW-DF2", "program": "VASP 6.6.1", "in_general": "The crystal is relaxed with density functional theory in VASP, a plane-wave PAW code, using vdW-DF2, a nonlocal van der Waals functional, with spin. DFT starts from a learned potential's guess (PET-MAD or PET-OMat) where that lies near the starting structure, and from the starting structure too where the guess goes far. A few collinear magnetic orders are tried wherever a moment survives, and the relaxation keeps the starting symmetry unless such an order lowers it. All this is at 0 K, for perfectly ordered crystals, without zero-point energy, spin–orbit coupling or a Hubbard U. VASP gives the energies, forces and stresses, and our own optimiser moves the atoms and the cell, with the stress corrected for the finite cutoff."}, "values": {"volume_Å3_per_atom": 33.79, "density_g_per_cm3": 4.76, "formation_energy_eV_per_atom": -0.522, "band_gap_eV": 0.0, "magnetic_order": "none"}, "structure": {"cell": {"a": 4.253, "c": 25.885}, "sites": [["In", "3a", 0, 0, 0], ["In", "3a", 0, 0, 0.1125], ["Se", "3a", 0, 0, 0.2843], ["Se", "3a", 0, 0, 0.4949]], "relaxed_in": "vdW-DF2", "starting_structure": "a calculated one from the Materials Project", "before_relaxation": {"space_group": "R3m", "cell": {"a": 4.047, "c": 25.826}, "sites": [["In", "3a", 0, 0, 0], ["In", "3a", 0, 0, 0.1085], ["Se", "3a", 0, 0, 0.2845], ["Se", "3a", 0, 0, 0.4906]]}}, "notes_on_the_results": {"notes": ["Relaxed InSe: space group R3m, 4 atoms in the primitive cell, 33.79 Å³ per atom, 4.76 g/cm³", "Neighbours: In1 has 3 Se at 2.76 Å and 1 In at 2.91 Å [InSe₃, with angles of 101°]. In2 has 3 Se at 2.76 Å and 1 In at 2.91 Å [InSe₃, with angles of 101°]. Se1 has 3 In at 2.76 Å. Se2 has 3 In at 2.76 Å.", "The strongest bonds, judged by their lengths, form layers, and the shortest contact between those is Se–Se at 4.02 Å.", "Formation energy: −0.522 eV per atom, from tetragonal In (space group I4/mmm) and trigonal Se (space group P3_121).", "Magnetism: no moments survive from a start with parallel spins.", "Band gap (vdW-DF2): none, or under 0.05 eV, as the valence and conduction bands touch or nearly do. The density of states at the Fermi level, averaged over about 0.1 eV, is under 0.02 per eV per atom."]}, "run_times": {"this_calculation": ["VASP, vdW-DF2 single point (4 atoms, 49 k-points, spin-polarised, light settings): 18 s on 16 vCPUs (AMD EPYC).", "The learned potential PET-OMat, finite-difference Hessian to precondition DFT's relaxation, 2 runs (4 atoms): 10 to 12 s each on 4 vCPUs (Intel Xeon).", "VASP, vdW-DF2 relaxation, 2 runs (4 atoms): 63 s (49 k-points, 5 steps) and 87 s (196 k-points, 3 steps) on 16 vCPUs (AMD EPYC).", "VASP, vdW-DF2 single point with band energies, 2 runs (4 atoms, 196 k-points): 22 s (bands at 12 k-points) and 2.7 min (bands at 554 k-points) on 16 vCPUs.", "Together these used 95 vCPU-minutes."]}}